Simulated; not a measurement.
{"formula": "HfWGa", "space_group": "Pmmn", "property": "orbital make-up of the electronic states", "method": {"name": "r²SCAN, with Löwdin's projections of the states", "program": "our DFT code", "known_error": "In our tests on 61 crystals, our DFT code and VASP agreed within 0.05 eV on a centre and 1 point on a share nine times in ten, but another choice of orbitals often changes a share by 10 to 60% of itself, and typically moves a centre by 0.1 eV, or by 0.3 for an early metal's d and 0.7 for a metal's p."}, "notes": ["Our DFT code projects the states on free atoms' orbitals, made orthogonal by Löwdin's method, and our own script averages over energy, so counts and shares are approximate.", "A shell's centre is the mean energy of the middle 80% of its filled states, over all its element's atoms, and its marks are the means around their 10% and 90% points. Its count includes its share of the bonds, so a formally empty shell has one too.", "Energies are from the Fermi level, and states are counted down to −17 eV. A shell may have gaps between its marks, so its centre is a mean and needn't be a level. Weight in a distant band can pull a mark far out, and the centre too.", "Densities of states are of both spins, and are converged to about 5%, except beside narrow peaks and in dips. Those at the Fermi level are averaged over about 0.1 eV, so beside a steep edge they take in its tail.", "The rest of the states lies in shells that aren't named, such as most elements' outer s, or in no orbital, as between the atoms. Most metals' empty p shells aren't projected on, so their neighbours' counts and shares take in part of that weight.", "These states are calculated without spin–orbit coupling, which would split Hf 5d and W 5d."], "values": {"filled_shells": {"Hf 5d": {"electrons_per_atom": 3.0, "centre_eV": -1.92, "lower_mark_eV": -5.8, "upper_mark_eV": -0.4}, "W 5d": {"electrons_per_atom": 5.0, "centre_eV": -2.7, "lower_mark_eV": -5.4, "upper_mark_eV": -0.9}, "Ga 4s": {"electrons_per_atom": 1.1, "centre_eV": -7.23, "lower_mark_eV": -8.9, "upper_mark_eV": -3.2}, "Ga 4p": {"electrons_per_atom": 2.5, "centre_eV": -2.91, "lower_mark_eV": -5.9, "upper_mark_eV": -1.0}}, "states_at_the_fermi_level_per_eV_per_atom": 0.38, "mean_states_per_eV_per_atom_in_ranges_from_the_fermi_level": {"−1.5 to 0 eV": 0.62, "−0.3 to 0 eV": 0.48, "0 to 0.3 eV": 0.37, "0 to 1.5 eV": 0.43}, "shares_at_the_fermi_level_percent": {"Hf 5d": 48, "W 5d": 37, "Ga 4p": 9, "Ga 4s": 1, "the rest": 5}, "states_at_the_fermi_level_per_eV_per_atom_of_its_element": {"Hf 5d": 0.55, "W 5d": 0.42, "Ga 4s": 0.009, "Ga 4p": 0.1}}, "structure": {"origin_choice": 2, "cell": {"a": 3.509, "b": 4.044, "c": 7.369}, "sites": [["Hf", "2a", 0.25, 0.25, 0.1415], ["W", "2b", 0.25, 0.75, 0.5098], ["Ga", "2a", 0.25, 0.25, 0.7618]], "relaxed_in": "r²SCAN", "starting_structure": "a calculated one from the Alexandria database"}, "ground_state": {"method": "r²SCAN", "program": "our DFT code", "energy_above_hull_meV_per_atom": 80, "magnetic_order": "none"}, "notes_on_the_results": {"notes": ["Within 1.5 eV of the Fermi level the density of states, per eV and atom and averaged over about 0.1 eV, is highest (0.98) at −0.65 eV. It stays above half of that from −0.97 to −0.18 eV. Within 1.5 eV of the Fermi level it is lowest (0.33) at +0.40 eV."]}, "run_times": {"this_property": ["Our DFT code, r²SCAN single point with density of states (6 atoms, 450 k-points, 2,736-point k-mesh for the density of states): 23 s on 16 vCPUs (Intel Xeon)."]}}